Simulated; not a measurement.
{"fragment": "CH2OH", "formula": "CH3O", "face": "RhAl(110)", "about": "Part of a network of reactions for the thermal atomic layer deposition of RhAl on itself. The slab was cut from the crystal at rev-vdW-DF2's lattice (a = 2.990 Å), and is 6.4 Å thick, with its lowest 50% of atoms held and Al and Rh outermost. In rev-vdW-DF2 it had the lowest surface energy of 8 endings of 5 low-index faces that aren't polar, each in its smallest cell, at chemical potentials midway between those of the film's equilibria with its two neighbouring solids. In rev-vdW-DF2's tests of this slab with Cl, CO and an adatom, a finer k-mesh than the energies' moved an energy of adsorption by up to 0.04 eV (2.3%), a wider cell (where the site was the same) by 0.009 eV (0.5%), and more held layers by 0.06 eV (3.7%), where the percentages are of those energies' mean size.", "method": "Plane-wave PAW DFT. rev-vdW-DF2 made the structures and vibrations, from starts that learned potentials proposed, and r²SCAN+rVV10, optB88-vdW and RPBE are single points on those structures. optB88-vdW is close kin to rev-vdW-DF2, so their agreement shows little, and RPBE has no dispersion, so it binds large fragments too weakly. A star marks what is adsorbed. Each fragment is alone in its cell on a clean face, where a film that grows is crowded and rough. Energies are electronic, with no zero-point energy unless they say so. The slab is Al32Rh32, with its lowest 32 atoms held, in a cell of 1.01 nm² by 22.5 Å, with a dipole correction. Its k-mesh is 2×2 shifted for structures and 3×3 for energies, which are extrapolated from a Gaussian smearing of 0.2 eV. Each energy had a search for lower electronic states. rev-vdW-DF2's also tested for a magnet, and the other methods have spin only where it found one. Free molecules and solids were relaxed in rev-vdW-DF2 too, in cells and meshes of their own, and each method has one cutoff for them and the slab. Atoms count as bonded within 1.22 times the sum of their covalent radii plus 0.1 Å, and hollows of different stacking aren't told apart. Wavenumbers are with the slab held still, so by the reduced mass the stretch of a bond to one of its atoms is too low, by up to about half where that atom is much the lighter.", "search": "The learned potential PET-MAD relaxed 40 starts, which were made by docking it at random sites. It then tried 16 changes to the lowest. Another learned potential relaxed 96 more starts. DFT relaxed 4 of the proposed structures.", "known_errors": ["Against 9 binding energies of H, O and small molecules on Ru, Rh and Ir, derived from measurements, the mean absolute error was 0.33 eV (29% of the mean size) in rev-vdW-DF2, 0.49 (43%) in r²SCAN+rVV10, 0.33 (29%) in optB88-vdW and 0.29 (25%) in RPBE. In rev-vdW-DF2, all of them were too strong. RPBE's error is mostly that of NH₃ and two alkanes, which it binds too weakly or not at all. In rev-vdW-DF2, 7 differences between them of over 0.2 eV (0.61 on average) were 25% off, and 100% had the right sign. So rev-vdW-DF2 missed our pass mark (0.2 eV and 25%, with differences under 50% off and 85% right in sign). Trends between faces are barely tested. No measured case had a halogen, a precursor or a large ligand, or was on Mo or a compound.", "A random 75 early fragments were searched again, about three times as hard and from another seed. In rev-vdW-DF2 that found a state over 0.1 eV lower (3% of a mean formation energy) in 6 of them, by at most 0.8 eV. The larger ones among them had had about 50 to 65 starts on PET-MAD, where later ones have 112."], "formation_energy_eV": {"reaction": "CH4(g) + H2O(g) → CH2OH* + 1.5 H2(g)", "rev-vdW-DF2": 0.99, "r²SCAN+rVV10": 1.03, "optB88-vdW": 0.95, "RPBE": 1.75, "range": "0.80 eV, 68% of their mean size (0.08 eV without RPBE)", "signs": "agree"}, "in_rev-vdW-DF2": {"bonded": "C to 1 Rh; O to 1 Al", "bonds_to_the_slab_Å": {"C1–Rh(s)": [2.13], "O4–Al(s)": [1.96]}, "own_bonds_Å": {"C1–H2": 1.1, "C1–H3": 1.1, "C1–O4": 1.51, "O4–H5": 0.98}, "bader_charge_e": -0.41, "bader_charges_e": {"C1": 0.16, "H2": 0.01, "H3": 0.03, "O4": -1.19, "H5": 0.57}, "work_function_eV": {"clean": 5.05, "with_it": 4.48}, "d_band_centre_of_the_bonded_atoms_when_clean_eV": -1.61, "largest_move_of_a_slab_atom_Å": 0.14, "poses_and_their_eV_above_it_on_the_structures_mesh": [["C to 1 Rh; O to 1 Al", 0.0], ["C to 1 Rh; O to 1 Al", 0.05], ["C to 1 Rh; O to 1 Rh", 0.47]], "structure_Å": "C1 0.00 0.00 1.95; H2 0.76 0.60 2.47; H3 -0.93 0.04 2.52; O4 0.44 -1.45 2.03; H5 1.28 -1.53 2.52; Rh(s) -0.39 0.54 -0.07; Al(s) 0.52 -1.93 0.14"}, "run_times": ["a search for a fragment's poses with the learned potential PET-MAD (69 atoms): 197 s on 16 vCPUs (Intel Xeon).", "relaxations with a learned potential, and not DFT (69 atoms): 20 s on one shared H100.", "rev-vdW-DF2 relaxation of a slab, 5 runs (64 to 69 atoms): 21 to 57 s each on 16 vCPUs (AMD EPYC).", "rev-vdW-DF2 single point on a slab, with a search for lower electronic states, 3 runs (64 to 69 atoms): 12 to 162 s each on 16 vCPUs (AMD EPYC).", "r²SCAN+rVV10 single point on a slab, with a search for lower electronic states, 2 runs (64 to 69 atoms): 55 to 75 s each on 16 vCPUs (AMD EPYC).", "optB88-vdW single point on a slab, with a search for lower electronic states, 2 runs (64 to 69 atoms): 19 to 39 s each on 16 vCPUs (AMD EPYC).", "RPBE single point on a slab, with a search for lower electronic states, 2 runs (64 to 69 atoms): 16 to 24 s each on 16 vCPUs (AMD EPYC).", "rev-vdW-DF2 force constants of an adsorbate by finite differences in the DFT code (69 atoms): 275 s on 16 vCPUs (AMD EPYC)."]}